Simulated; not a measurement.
{"material": "amorphous Si₉₅N₅ at 2.297 g/cm³", "nominal_atomic_percent": {"N": 5.0, "Si": 95.0}, "how_its_cells_were_made": "Learned potentials (NEPs) cooled 6 melts of about 99 atoms (starting temperature 1900 to 2200 K) at 3.3 to 240 K/ps, at the stated density. Of several coolings of each, the amorphous one of lowest energy was annealed by the learned potential PET-MAD. The amorphous ones were 4 from NEP89 and 2 from the NEP fitted to PBEsol. VASP, in r²SCAN+rVV10 without spin, then relaxed each glass's atoms at 0 K. Springs hindered gas molecules from forming while it was hot. The density is an input. So fast a quench leaves far more dangling bonds than a real film has, and the composition may really crystallise or unmix.", "cell": "Number 5 of 6. One cell's values scatter about the glass's.", "atoms_in_the_cell": {"N": 4, "Si": 94}, "structure": {"method": "A learned potential's quench, last relaxed in r²SCAN+rVV10 by our DFT code.", "cubic_cell_side_angstrom": 12.491, "positions_angstrom": {"N": [[11.13, 10.17, 8.2], [9.3, 2.46, 4.4], [10.26, 7.51, 12.08], [8.25, 4.52, 2.78]], "Si": [[6.73, 8.73, 2.94], [3.0, 6.57, 6.92], [10.2, 1.69, 8.41], [12.3, 9.85, 0.89], [3.19, 7.99, 3.15], [2.97, 7.97, 12.4], [2.69, 5.59, 12.33], [3.85, 3.69, 4.65], [6.85, 10.56, 5.33], [0.11, 11.77, 11.95], [6.96, 7.49, 0.94], [7.75, 5.27, 4.32], [1.22, 10.54, 10.08], [9.09, 11.46, 0.16], [9.28, 0.15, 6.87], [3.44, 11.23, 9.75], [3.87, 5.2, 10.35], [3.62, 2.86, 10.0], [7.0, 11.36, 9.41], [7.2, 11.96, 1.52], [8.25, 7.62, 4.56], [3.98, 4.62, 1.52], [5.44, 5.55, 4.55], [5.32, 9.72, 9.77], [3.61, 12.44, 11.98], [8.72, 10.14, 10.66], [2.08, 9.38, 1.58], [11.15, 4.31, 12.41], [9.35, 3.93, 10.99], [11.24, 11.99, 3.41], [1.38, 6.43, 3.44], [0.11, 1.98, 8.63], [0.04, 1.36, 5.39], [0.44, 3.65, 5.21], [9.31, 5.39, 9.07], [6.42, 8.15, 8.09], [9.3, 1.64, 10.54], [8.76, 2.82, 2.77], [3.14, 10.71, 5.5], [1.56, 1.08, 12.43], [9.22, 3.89, 5.44], [5.67, 3.03, 0.83], [11.14, 5.07, 4.83], [5.08, 1.0, 6.65], [5.25, 8.68, 12.01], [5.09, 7.29, 6.23], [3.29, 12.16, 7.42], [0.97, 0.31, 7.3], [5.07, 1.69, 11.53], [8.55, 7.93, 11.61], [5.61, 10.23, 1.31], [6.21, 5.07, 10.32], [10.39, 6.28, 0.86], [6.99, 1.17, 10.22], [0.31, 10.59, 7.92], [11.44, 10.21, 4.94], [8.21, 5.59, 1.38], [10.02, 10.41, 6.85], [1.16, 7.28, 5.66], [10.17, 1.02, 4.89], [11.54, 6.59, 2.93], [3.55, 11.2, 1.58], [4.79, 9.14, 4.81], [10.61, 0.64, 12.19], [1.35, 2.48, 10.58], [10.64, 9.18, 9.55], [3.13, 4.2, 6.85], [4.95, 6.57, 2.44], [10.22, 10.48, 1.98], [8.9, 3.55, 7.71], [10.9, 2.43, 1.31], [7.34, 4.3, 12.2], [0.47, 5.63, 9.14], [4.72, 2.9, 7.93], [1.99, 4.09, 3.21], [11.41, 6.88, 6.26], [1.07, 9.63, 5.86], [4.82, 1.5, 4.28], [0.92, 0.49, 3.43], [7.56, 6.81, 9.67], [11.69, 8.46, 11.54], [0.87, 3.91, 7.52], [3.16, 12.29, 3.67], [0.79, 2.25, 1.96], [2.51, 6.77, 9.16], [8.12, 10.69, 3.3], [6.63, 1.61, 2.46], [1.47, 8.28, 10.67], [8.06, 8.98, 6.55], [6.97, 12.15, 7.11], [11.02, 6.89, 8.61], [0.7, 4.62, 11.3], [6.8, 3.2, 8.86], [10.56, 8.12, 4.4]]}}, "density": {"method": "It's an input.", "g_per_cm3": 2.3}, "pressure": {"method": "The static pressure at that density, in r²SCAN+rVV10 by our DFT code.", "known_error": "It was within 1.5 GPa of VASP's in 19 films. It depends on the quench, and isn't a prediction of a deposited film's stress.", "gpa": -2.1}, "thermal_conductivity": {"method": "Calculated by the harmonic theory of Allen and Feldman, in r²SCAN+rVV10 without spin, by our plane-wave PAW DFT code. That relaxed the cell's atoms again at its volume, to 0.003 eV/Å, and found its force constants by perturbation theory, at 500 eV and the k-point (¼, ¼, ¼). They were interpolated to 4×4×4 wavevectors. The long-ranged forces of the Born charges are left out in this cell, where the filled and empty levels at that k-point, which may be a defect's, lie within 0.5 eV, and the levels there are smeared by 0.05 eV. A mode's diffusivity sums its couplings to the others by the heat flux, and we gave that sum's delta function a Gaussian's standard deviation of 1.1 meV, which is four spacings of the lower half of the modes. The modes have Bose–Einstein statistics, and the structure is frozen at every temperature. Anharmonicity, the long free paths of sound waves, any electrons' heat and a film's interfaces are left out.", "known_error": "It failed its check, and can read far too low. For 17 films of silicon nitride, silicon and carbon at room temperature, it gave a median 0.7 of the measured value, and 0.4 to 1.0 for eight in ten. It told them apart no better than one constant does. Hydrogenated silicon came out at a third of the measured value, and a bulk diamond-like carbon at under a tenth. Three carbon films read 0.8 to 1.5 at room temperature, and 0.4 to 0.9 at 100 K.", "cautions": ["Some of these results are doubtful; see the notes after them."], "at_300_k_w_per_m_k": 0.791, "along_x_y_and_z_at_300_k_w_per_m_k": [0.865, 0.757, 0.752], "by_temperature_w_per_m_k": {"100 K": 0.484, "150 K": 0.633, "200 K": 0.715, "250 K": 0.762, "300 K": 0.791, "400 K": 0.823, "500 K": 0.839, "600 K": 0.848}, "notes_on_the_results": {"cautions": ["In this cell, halving or doubling the Gaussian changes the value at 300 K by 12%.", "In this cell, halving or doubling the Gaussian changes the value at 100 K by 18%."]}}, "run_times": ["r²SCAN+rVV10 relaxation, perturbation theory and Allen–Feldman sums in our DFT code (98 atoms): 971 s on 16 vCPUs (AMD EPYC)."]}